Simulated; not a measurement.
{"formula": "TlGd2CuS4", "space_group": "Cmcm", "property": "refractive index and optical absorption", "method": {"name": "r²SCAN by independent particles, moved to HSE06's gap, without excitons, local fields, phonons or spin–orbit coupling", "program": "dft", "known_error": "We have no test on magnets, and in our tests on 54 other crystals with direct gaps over 1.2 eV, it missed the refractive index measured below the gap by 3% on average."}, "notes": ["In a magnet one shift for all transitions is crude, and those within an ion's own shell, which colour many such crystals, are missing. If p, d or f levels of Tl form a band edge, spin–orbit coupling mixes them, which can brighten a weak or forbidden transition, though not one that parity forbids, and can shrink the spread between polarisations. r²SCAN misplaces the f levels of Gd, so the transitions from or to them are unreliable.", "The onsets share the error of HSE06's gap. In our tests on 80 compounds of Cu or Ag, HSE06 missed the measured gap by 0.35 eV on average, and was usually too narrow.", "Coordinates of k are in the reciprocal axes of the conventional cell.", "The remaining notes are on the crystal's structure and ground state.", "r²SCAN can choose the wrong magnetic order, or give one to a crystal that really has none."], "caution": "The crystal's structure or ground state is in some doubt; see the notes after the results.", "structure": {"cell": {"a": 3.987, "b": 13.68, "c": 13.801}, "sites": [["Tl", "4c", 0, 0.1059, 0.25], ["Gd", "8f", 0, 0.3658, 0.0619], ["Cu", "4c", 0, 0.834, 0.25], ["S", "4a", 0, 0, 0], ["S", "4c", 0, 0.4266, 0.25], ["S", "8f", 0, 0.2619, 0.6114]], "relaxed_in": "r²SCAN", "starting_structure": "a guess, made by putting other elements into another crystal's structure, and relaxing or resizing it with learned potentials"}, "values": {"refractive_index_at_long_wavelengths": 2.58, "electronic_permittivity": 6.66, "refractive_index_at_589_nm": 2.8, "refractive_index_at_589_nm_by_polarisation": {"along a": 2.79, "along b": 2.76, "along c": 2.85}, "birefringence_at_long_wavelengths": 0.073, "birefringence_at_589_nm": 0.09, "abbe_number": null, "onset_of_direct_absorption_at_1_per_μm_eV": 2.75, "onset_above_band_gap_eV": 1.02, "onset_of_direct_absorption_at_10_per_μm_eV": 3.24, "direct_absorption_at_589_nm_per_μm": 0, "efficiency_of_an_ideal_solar_cell_0.5_μm_thick_by_direct_absorption_percent": 9.7}, "ground_state": {"method": "r²SCAN", "program": "dft", "energy_above_hull_meV_per_atom": 0, "magnetic_order": "antiferromagnetic"}, "notes_on_the_results": {"notes": ["Every transition is moved up by 0.73 eV, which makes the least direct gap 2.13 eV, as in HSE06. The band gap in HSE06 is 1.73 eV, and without phonons nothing is absorbed between the two.", "The transition across r²SCAN's least direct gap, at the zone-boundary point k = (0, 1, 0), is forbidden or nearly so: its Kane energy 2|p|²/m is under 0.01 eV. The first transition at that point whose mean Kane energy is 1 eV or more lies 1.93 eV higher.", "Direct absorption that is under 1 per μm, but can still matter in a thick piece, begins at the least direct gap of 2.13 eV.", "Some polarisation reaches 1 per μm at 2.18 eV, and at 2.81 eV all of them do, a spread of 0.64 eV. By axis, it is first reached at 2.81 eV along a, 2.18 eV along b and 2.73 eV along c. In between, the strongest absorption falls back to 0.97 per μm, at 2.66 eV.", "Up to 9 eV, the mean ε₂, smoothed by 0.1 eV, has peaks of 8.6 at 4.2 eV and 9.3 at 6.2 eV.", "The mean index rises by 0.1703 from 656 to 486 nm, for an Abbe number of 10.6, which doesn't count, since the crystal absorbs at or near those wavelengths.", "Sunlight (AM1.5G) offers 21.7 mA/cm² above the band gap of 1.73 eV, of which a film 500 nm thick on a mirror, with no reflection at its front, absorbs 7.5 by direct transitions. With only the radiative loss of a perfect absorber with that gap, a film's efficiency would be 9.7%. With so indirect a gap a real film also absorbs with a phonon's help, as silicon does, and could be far more efficient.", "The remaining notes are on the crystal's structure and ground state.", "Without spin–orbit coupling, a narrow gap in r²SCAN of a compound of Sb, Te, Hg or Tl can be too wide as well as too narrow."]}, "run_times": {"this_property": ["HSE06 single point with band energies (16 atoms, 24 k-points, bands at 2 k-points, spin-polarised): 1.9 min on 16 vCPUs (Intel Xeon).", "r²SCAN single point with independent-particle optics (16 atoms, 96 k-points, 210 bands, k·p interpolation between the k-points, spin-polarised): 2.7 min on 16 vCPUs (Intel Xeon).", "r²SCAN single point with independent-particle optics (16 atoms, 96 k-points, 1 k-point for the optics, 72 empty bands, spin-polarised): 2.5 min on 16 vCPUs (Intel Xeon).", "Together these used 1.9 vCPU-hours."]}}